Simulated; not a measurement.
{"formula": "Zr6SiSb2", "space_group": "P-62m", "property": "surface energy and work function", "of": {"face": "(1 1 -2 0)", "terminations": ["Zr, with 2 Zr at 0.33 Å beneath it as cut", "2 Zr, with SiSb2 at 0.91 Å beneath it as cut"]}, "method": {"name": "r²SCAN on a slab", "program": "dft", "known_error": "In our r²SCAN tests, work functions were 0.2 eV too low on average and up to 0.7 (37 faces of 16 crystals), and five elements' mean surface energies within 21% of measurement; compounds' are untested."}, "notes": ["The surface stress is rough: in our test on one face of a metal, it went from 0.8 to 1.9 N/m with the mesh and the thickness.", "The cut breaks 19.3 Zr–Zr (3.28 to 3.38 Å), 15.5 Zr–Sb (2.93 to 3.05 Å) and 1.9 Zr–Si (2.99 Å) bonds per nm², for the two new faces together.", "The slab's two sides differ, so its energy and stress are their means, and any pair of numbers is in the order of the terminations.", "The slab is bare and stoichiometric. A learned potential (PET-OMat) chose its cut and starting positions, from which r²SCAN relaxed it, with its middle held. A reconstruction may have been missed, and no other thickness was tried.", "The values leave out spin–orbit coupling."], "structure": {"cell": {"a": 7.563, "c": 3.949}, "sites": [["Zr", "3f", 0.3958, 0, 0], ["Zr", "3g", 0.7586, 0, 0.5], ["Si", "1a", 0, 0, 0], ["Sb", "2d", "1/3", "2/3", 0.5]], "relaxed_in": "r²SCAN", "starting_structure": "a calculated one from the Open Quantum Materials Database", "slab": {"atoms": 27, "thickness_A": 11.3, "surface_cell": {"a": 3.95, "b": 13.1, "gamma": 90.0}}}, "values": {"mean_surface_energy_J_per_m2": 1.65, "work_function_eV": [3.63, 3.18], "mean_tensile_surface_stress_averaged_over_directions_N_per_m": 1.3, "outer_atoms_move_out_from_slab_middle_A": [{"Zr": 0.03}, {"Zr": -0.1}]}, "ground_state": {"method": "r²SCAN", "program": "dft", "energy_above_hull_meV_per_atom": 0, "magnetic_order": "none"}, "run_times": {"this_property": ["The learned potential PET-OMat, first guess at the structure, which DFT may not use (9 atoms): 9 s on 4 vCPUs (AMD EPYC).", "The learned potential PET-OMat, screening and relaxations of candidate slabs, 3 runs (at most 112 atoms): from 27 s (1 face) to 4.1 min (10 faces) on 16 vCPUs (AMD EPYC), summing to 5.9 min.", "r²SCAN relaxation in a fixed cell, 3 runs (cell with vacuum, 5 steps): from 18 s (27 atoms, 25 k-points) to 34 s (27 atoms, 30 k-points) on 16 vCPUs (AMD EPYC), summing to 73 s.", "r²SCAN single point, 3 runs (cell with vacuum): from 14 s (27 atoms, 64 k-points) to 37 s (18 atoms, 112 k-points) on 16 vCPUs (AMD EPYC), summing to 78 s.", "r²SCAN single point, 3 runs (9 atoms): from 47 s (1,088 k-points) to 2.9 min (1,120 k-points) on 4 vCPUs (Intel Xeon), summing to 6.5 min.", "Together these used 2.7 vCPU-hours.", "These runs were for 3 cuts of its faces together."]}}